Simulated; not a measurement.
{"formula": "YPdPtIn", "space_group": "P-6m2", "property": "plasma frequency and Fermi velocity", "method": {"name": "r²SCAN", "program": "Our DFT code and BoltzTraP2 26.3.1", "known_error": "In our tests on 28 metals, its plasma frequencies missed the measured ones by 13% in the median and were mostly too high, most of all in the magnets Fe and FeSn, at 1.7 and 2.6 times the measured."}, "notes": ["BoltzTraP2 interpolated the bands from 264 irreducible k-points. The sums over the Fermi surface are at 300 K, without spin–orbit coupling. The plasma frequency is Drude's, unscreened. All electrons are taken to have one mean free path λ, which isn't calculated. Correlations that make electrons heavier are left out."], "structure": {"cell": {"a": 4.558, "c": 8.974}, "sites": [["Y", "1a", 0, 0, 0], ["Y", "1d", "1/3", "2/3", 0.5], ["Pd", "2g", 0, 0, 0.3392], ["Pt", "2h", "1/3", "2/3", 0.1632], ["In", "2i", "2/3", "1/3", 0.2497]], "relaxed_in": "r²SCAN", "starting_structure": "a calculated one from the Open Quantum Materials Database"}, "values": {"plasma_frequency_eV": 4.76, "rms_fermi_velocity_1e5_m_per_s": 5.56, "resistivity_times_mean_free_path_1e-16_ohm_m2": 13.2, "lowest_plasma_frequency_eV": 3.74, "highest_plasma_frequency_eV": 5.19, "resistivity_times_mean_free_path_along_best_axis_1e-16_ohm_m2": 11.2, "resistivity_times_mean_free_path_along_worst_axis_1e-16_ohm_m2": 20.6}, "ground_state": {"method": "r²SCAN", "program": "our DFT code", "energy_above_hull_meV_per_atom": 8, "magnetic_order": "none"}, "repeats": [{"of": "a sum over the Fermi surface", "report": ["Fermi surface at 300 K, on the structure that our DFT code relaxed, by BoltzTraP2 on VASP's bands in r²SCAN without spin–orbit coupling.", "The plasma frequency is 5.20 eV in the ab plane and 3.75 along c, with a root mean square of 4.76. The root-mean-square velocity is 5.55 × 10⁵ m/s. On its own k-mesh and at 300 K, this sum has 0.57 states per eV and atom at the Fermi level.", "With one mean free path for all electrons, the resistivity times that path is 11.2 × 10⁻¹⁶ Ω m² in the ab plane and 20.6 along c, with a harmonic mean of 13.2.", "Each run chooses its own uniform k-mesh, which here has 4,400 points, so part of any difference from another run may be the mesh's."], "run_times": {"this_calculation": ["BoltzTraP2, band interpolation and Boltzmann transport, 3 runs (8 atoms, 5 bands): from 6 s (56 irreducible k-points) to 6 s (264 irreducible k-points) on 4 vCPUs (Intel Xeon), summing to 18 s."]}}], "notes_on_the_results": {"notes": ["The plasma frequency is 5.19 eV in the ab plane and 3.74 along c, with a root mean square of 4.76. On their own k-mesh, these sums have 0.57 states per eV and atom at the Fermi level.", "The resistivity times λ is 11.2 × 10⁻¹⁶ Ω m² in the ab plane and 20.6 along c, with a harmonic mean of 13.2.", "The remaining notes are on the crystal's structure and ground state.", "The crystal lies 8 meV per atom above another structure of this formula, one from OQMD in space group P6_3mc."]}, "run_times": {"this_property": ["Our DFT code, r²SCAN single point with band energies, 2 runs (8 atoms, 405 k-points): 18 s (bands at 56 k-points) and 29 s (bands at 135 k-points) on 4 vCPUs (AMD EPYC).", "Our DFT code, r²SCAN single point with band energies, 3 runs (8 atoms, 405 k-points): from 15 s (bands at 264 k-points) to 49 s (bands at 320 k-points) on 16 vCPUs, summing to 83 s.", "BoltzTraP2, band interpolation and Boltzmann transport, 3 runs (8 atoms, 5 bands): from 6 s (56 irreducible k-points) to 7 s (264 irreducible k-points) on 4 vCPUs (Intel Xeon), summing to 20 s.", "Together these used 27 vCPU-minutes."]}}